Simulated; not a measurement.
{"formula": "SrEuTiO4", "space_group": "I4mm", "property": "relaxed structure and formation energy", "method": {"name": "r²SCAN", "program": "dft", "known_error": "On oxides and halides in our tests, it missed measured formation enthalpies by 0.07 eV per atom and volumes by 1% on average. Its competing phases and elements may have used any of our builds. Put on one zero, their energies agreed within 0.13 meV per atom in nine of ten, but about one magnetic run in fifty ended in another state."}, "notes": ["A learned potential took the relaxation's first steps, and DFT finished it. No distortion of lower symmetry was looked for, except any that an order of spins or orbitals brings, so the crystal may be unstable against one.", "The hull is built from a list of measured and predicted phases of these elements, in the same method. Most of those were relaxed by a learned potential and then loosely by DFT, which in a few left the potential's cell as it was.", "In our tests the cohesive energies of 22 transition metals missed by 0.4 eV per atom on average, and a compound carries its elements' errors in proportion.", "A label such as O1 counts that element's sites, in the structure's order.", "Our list of phases has no other structure of this formula, so none was compared.", "r²SCAN can make the volume of a compound of divalent Eu 5% too small.", "Its gap is called direct or indirect in the zone of the magnetic cell, which is twice as large as the crystal's primitive cell and folds its bands. r²SCAN puts europium's filled 4f states too high, so the real gap may be much wider than r²SCAN's.", "r²SCAN can choose the wrong magnetic order, or give one to a crystal that really has none."], "values": {"formation_energy_eV_per_atom": -3.355, "energy_above_hull_meV_per_atom": 0, "cohesive_energy_eV_per_atom": 6.22, "band_gap_eV": 0.14, "gap_is_direct": false, "least_direct_gap_eV": 0.19, "density_g_per_cm3": 6.21, "volume_Å3_per_atom": 13.43, "magnetic_order": "antiferromagnetic", "kind_of_order_is_decided_in_this_method": true, "net_moment_μB_per_formula_unit": 0.0, "dimensions_of_bonding": 3, "is_polar": true, "nearest_neighbours_Å": {"Ti–O": 1.94, "Sr–O": 2.42, "Eu–O": 2.43}, "neighbours": {"Sr": "9 O (1 at 2.42, 4 at 2.67 and 4 at 2.76 Å)", "Eu": "9 O (1 at 2.43, 4 at 2.62 and 4 at 2.76 Å)", "Ti": "6 O (4 at 1.94, 1 at 1.99 and 1 at 2.01 Å) [TiO₆ octahedron]", "O1": "1 Ti at 2.01 Å, 1 Eu at 2.43 Å and 4 Sr at 2.76 Å", "O2": "1 Ti at 1.99 Å, 1 Sr at 2.42 Å and 4 Eu at 2.76 Å", "O3": "2 Ti at 1.94 Å (178° apart), 2 Eu at 2.62 Å and 2 Sr at 2.67 Å"}, "shortest_distances_of_other_pairs_Å": {"Eu–Ti": 3.28, "Sr–Ti": 3.29, "Sr–Eu": 3.59, "Sr–Sr": 3.89, "Eu–Eu": 3.89, "Ti–Ti": 3.89}, "lowest_mixture_of_other_formulas": [{"formula": "Eu2TiO4", "space_group": "I4/mmm", "share_of_atoms": 0.5, "formation_energy_eV_per_atom": -3.362, "structure_is_from": "the Materials Project"}, {"formula": "Sr2TiO4", "space_group": "I4/mmm", "share_of_atoms": 0.5, "formation_energy_eV_per_atom": -3.346, "structure_is_from": "the Materials Project"}], "energy_above_that_mixture_meV_per_atom": -1}, "structure": {"cell": {"a": 3.887, "c": 12.443}, "sites": [["Sr", "2a", 0, 0, 0], ["Eu", "2a", 0, 0, 0.2885], ["Ti", "2a", 0, 0, 0.6454], ["O", "2a", 0, 0, 0.4841], ["O", "2a", 0, 0, 0.8057], ["O", "4b", 0, 0.5, 0.1475]], "relaxed_in": "r²SCAN", "before_relaxation": {"source": "a calculated one, made by putting other elements into a structure from the Materials Project or the Crystallography Open Database and relaxing it with the learned potential PET-OMat", "space_group": "I4mm", "cell": {"a": 3.924, "c": 12.508}, "sites": [["Sr", "2a", 0, 0, 0], ["Eu", "2a", 0, 0, 0.2879], ["Ti", "2a", 0, 0, 0.6458], ["O", "2a", 0, 0, 0.4827], ["O", "2a", 0, 0, 0.8063], ["O", "4b", 0, 0.5, 0.1477]]}}, "notes_on_the_results": {"notes": ["Through its 9 O, Sr shares faces with 4 Sr, 1 Eu and 4 Ti, edges with 4 Eu, and corners with 4 Sr, 4 Eu and 1 Ti. Through its 9 O, Eu shares faces with 1 Sr, 4 Eu and 4 Ti, edges with 4 Sr, and corners with 4 Sr, 4 Eu and 1 Ti. Through its 6 O, Ti shares faces with 4 Sr and 4 Eu, and corners with 1 Sr, 1 Eu and 4 Ti (Ti–O–Ti 178°).", "The formation energy is relative to fcc Sr (ferromagnetic in r²SCAN, unlike the real metal; the moments lower that metal by about 8 meV per Sr atom), distorted bcc Eu (antiferromagnetic in r²SCAN), ω-Ti (lower in r²SCAN than its usual form) and O₂ molecules.", "The relaxed crystal is itself among the listed phases, one from OQMD."]}, "run_times": {"relaxation_and_ground_state": ["r²SCAN single point, 14 runs (spin-polarised): from 11 s (7 atoms, 243 k-points, light settings) to 41 s (7 atoms, 972 k-points) on 4 vCPUs (Intel Xeon), summing to 5.5 min.", "r²SCAN single point, 4 runs (spin-polarised): from 19 s (14 atoms, 144 k-points, light settings) to 48 s (14 atoms, 512 k-points) on 16 vCPUs (Intel Xeon), summing to 2.2 min.", "r²SCAN relaxation (7 atoms, 400 k-points, spin-polarised, 6 steps): 15 s on 16 vCPUs (Intel Xeon).", "r²SCAN single point with band energies, 2 runs (14 atoms, 512 k-points, spin-polarised): 51 s (bands at 133 k-points) and 58 s (bands at 21 k-points) on 16 vCPUs (Intel Xeon).", "Together these used 90 vCPU-minutes."]}}